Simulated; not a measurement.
{"material": "amorphous Nb₅₅Ga₄₅ oxide", "family": "optical oxide films and glasses", "design": {"base": "Nb", "second": "Ga", "second_percent": 45, "third": null, "third_percent": 0, "fourth": null, "fourth_percent": 0}, "nominal_atomic_percent": {"Ga": 14.75, "Nb": 18.03, "O": 67.21}, "method": "One cell of this glass, which learned potentials quenched from the melt and DFT then relaxed. One cell's values scatter about the glass's. Springs kept the hot anions from pairing. So fast a quench leaves more disorder than a real glass has, and the composition may really crystallise or unmix. VASP then calculated the cells in r²SCAN+rVV10 at one k-point, without spin. A cell counts as relaxed if no force is over 0.15 eV/Å. A learned potential proposes how the ions follow a strain or a field, and directions in which it slides are pinned. That can leave one cell's modulus a fifth too high. The moduli are Voigt's averages, an upper bound. Neighbours are counted within 1.32 times the cation's usual distance to its three nearest anions, and their means are over the cations. The mean bond length averages each kind of bond's median. The formation energy is from the elements' crystals and molecules, whose runs had their own cutoff and k-meshes, with no correction. The electrons' responses are plain r²SCAN's. The spectrum is of independent electrons on a finer mesh, with the empty bands raised by HSE06's shift. Tauc's line is fitted where α is 30,000 to 200,000 per cm, and no gap is given where it ends well below the cells' lowest transitions. The index is at 633 nm, from ε∞ in a finite field, with that spectrum's dispersion.", "check_against_measurements": {"summary": "Against measurements on dense films and bulk glasses of oxides and oxynitrides, this method's mean error, and its root-mean-square error in a change, were: density 1% low and 5% (45 cases); Young's modulus 18% low and 21% (29 cases); index 1% high and 3% (34 cases); dielectric constant κ 3% low and 37% (76 cases); Tauc gap 13% low and 23% (31 cases, and 1 with no value). Over amorphous materials of all sorts, they were 1% high and 2% for 50 bond lengths, and 1% high and 13% for 53 coordination numbers. No formation energy or thermal conductivity was compared.", "properties": {"density": {"bar": "met", "least_change_taken_as_resolved": "12%"}, "Young's modulus": {"bar": "missed, with an error in a change of 21% (23% among films), against a bar of 11% and 64% for predicting no change", "least_change_taken_as_resolved": "26%"}, "refractive index": {"bar": "missed, with an error in a change of 4.1% among films, against a bar of 3.5% and 19% for predicting no change", "least_change_taken_as_resolved": "7%"}, "dielectric constant κ": {"bar": "missed, with an error in a change of 37% (45% among films), against a bar of 15% and 90% for predicting no change", "least_change_taken_as_resolved": "57%"}, "Tauc gap": {"bar": "missed, with an error in a change of 23%, against a bar of 9% and 39% for predicting no change", "least_change_taken_as_resolved": "26%"}, "mean bond length": {"bar": "missed, with an error in a change of 2.7% among films, against a bar of 2% and 22% for predicting no change", "least_change_taken_as_resolved": "4%"}, "mean coordination number": {"bar": "missed, with an error in a change of 13% (15% among films), against a bar of 10% and 69% for predicting no change", "least_change_taken_as_resolved": "17%"}}}, "atoms_in_the_cell": {"Ga": 14, "Nb": 18, "O": 66}, "density_g_per_cm3": 4.039, "youngs_modulus_gpa": 60.04, "mean_coordination": 5.0, "mean_bond_length_angstrom": 1.925, "formation_energy_ev_per_atom": -2.503, "static_dielectric_constant": 10.961, "refractive_index": 1.898, "tauc_gap_ev": 4.529, "bulk_modulus_gpa": 45.421, "shear_modulus_gpa": 23.459, "electronic_dielectric_constant": 3.462, "hse06_gap_between_levels_at_gamma_ev": 4.055, "failures": [], "structure_from_the_learned_potential": {"cubic_cell_side_angstrom": 11.558, "positions_angstrom": {"Ga": [[0.032, 4.432, 0.878], [9.33, 6.145, 11.427], [9.914, 3.132, 10.286], [0.955, 9.634, 2.325], [1.64, 9.873, 8.151], [5.705, 9.437, 8.167], [10.331, 2.987, 7.062], [3.66, 9.051, 10.409], [1.827, 2.201, 7.702], [8.103, 10.233, 10.094], [5.182, 5.669, 6.836], [1.994, 2.644, 10.774], [3.932, 0.523, 8.843], [5.644, 2.287, 2.342]], "Nb": [[3.114, 5.727, 0.063], [4.607, 9.118, 2.012], [6.034, 8.357, 5.03], [10.253, 0.441, 8.382], [3.732, 3.113, 5.49], [6.187, 7.002, 9.798], [0.588, 3.73, 4.358], [7.386, 11.134, 3.654], [6.733, 1.794, 10.684], [9.428, 9.089, 1.339], [1.964, 6.627, 6.123], [0.81, 7.623, 10.968], [2.374, 9.489, 5.081], [10.723, 0.526, 2.988], [2.329, 1.41, 2.577], [4.411, 0.025, 5.727], [0.514, 5.138, 8.955], [4.793, 5.616, 3.439]], "O": [[10.637, 3.696, 5.432], [3.239, 3.992, 11.143], [3.032, 10.476, 9.432], [6.404, 8.433, 6.824], [1.919, 3.25, 6.051], [5.654, 4.04, 3.08], [0.424, 1.682, 3.891], [5.347, 7.582, 3.007], [7.522, 9.049, 4.345], [7.972, 9.98, 1.999], [8.075, 2.884, 10.04], [0.502, 6.159, 7.433], [5.107, 11.065, 7.661], [10.42, 1.358, 9.994], [2.745, 7.871, 11.515], [0.121, 1.753, 7.423], [0.394, 3.622, 10.771], [4.892, 9.404, 0.202], [9.179, 1.624, 7.307], [9.33, 7.216, 1.369], [3.633, 5.005, 4.702], [0.016, 4.1, 2.654], [4.593, 8.208, 9.053], [2.667, 10.613, 6.677], [4.998, 3.884, 6.593], [2.386, 1.514, 9.399], [6.139, 2.644, 0.639], [1.559, 8.478, 6.682], [4.496, 9.508, 5.201], [1.792, 2.186, 1.007], [6.223, 5.983, 8.295], [5.527, 10.402, 2.81], [9.794, 4.403, 0.219], [10.888, 6.486, 10.355], [5.824, 6.364, 5.18], [10.086, 1.463, 1.703], [10.383, 4.082, 8.638], [10.581, 10.14, 2.426], [1.064, 5.519, 4.851], [0.092, 10.791, 8.102], [9.409, 9.462, 11.107], [3.541, 1.497, 6.995], [4.889, 6.3, 10.95], [2.837, 9.309, 2.51], [6.961, 1.194, 2.938], [7.756, 6.502, 10.619], [1.236, 5.883, 0.787], [3.73, 5.741, 1.906], [4.76, 1.718, 4.784], [3.448, 6.215, 7.107], [2.801, 7.622, 4.702], [8.82, 10.806, 8.564], [1.897, 6.097, 9.966], [6.297, 11.305, 5.214], [9.161, 0.076, 4.086], [0.253, 8.624, 0.919], [1.067, 8.702, 9.551], [2.553, 2.981, 3.677], [5.236, 1.532, 9.623], [7.348, 0.076, 10.989], [1.09, 11.481, 2.182], [3.023, 11.392, 4.395], [6.896, 8.941, 9.549], [1.75, 3.907, 8.52], [4.102, 1.286, 2.139], [0.788, 9.575, 4.193]]}}, "structure_relaxed_by_dft": {"cubic_cell_side_angstrom": 11.505, "positions_angstrom": {"Ga": [[0.129, 4.321, 0.813], [9.328, 6.082, 11.397], [9.795, 3.141, 10.202], [0.911, 9.625, 2.345], [1.578, 9.863, 8.262], [5.663, 9.385, 8.032], [10.292, 3.006, 6.99], [3.702, 8.938, 10.397], [1.875, 2.159, 7.44], [8.029, 10.232, 10.076], [5.192, 5.799, 6.711], [2.012, 2.627, 10.521], [3.934, 0.423, 8.977], [5.52, 2.044, 2.6]], "Nb": [[3.224, 5.616, 11.446], [4.521, 9.069, 1.961], [5.897, 8.473, 4.83], [10.145, 0.484, 8.338], [3.862, 3.145, 5.231], [6.249, 6.979, 9.676], [0.649, 3.776, 4.323], [7.498, 10.95, 3.758], [6.643, 1.794, 10.866], [9.377, 9.016, 1.345], [1.946, 6.674, 6.051], [0.866, 7.509, 11.031], [2.256, 9.637, 5.243], [10.721, 0.534, 3.065], [2.293, 1.424, 2.435], [4.429, 0.076, 5.716], [0.547, 5.112, 8.875], [4.698, 5.55, 3.415]], "O": [[10.612, 3.654, 5.328], [3.326, 3.912, 10.86], [2.998, 10.398, 9.551], [6.239, 8.357, 6.659], [1.997, 3.271, 5.845], [5.371, 3.813, 3.436], [0.55, 1.679, 3.855], [5.168, 7.492, 2.88], [7.572, 8.887, 4.367], [7.908, 9.867, 2.047], [7.936, 2.891, 10.135], [0.514, 6.171, 7.383], [5.047, 11.074, 7.694], [10.328, 1.38, 9.955], [2.838, 7.764, 0.04], [0.122, 1.722, 7.303], [0.425, 3.608, 10.606], [4.958, 9.44, 0.203], [9.092, 1.69, 7.267], [9.258, 7.146, 1.391], [3.416, 5.168, 4.627], [0.091, 4.052, 2.593], [4.589, 8.152, 8.986], [2.485, 10.818, 6.822], [5.036, 4.007, 6.335], [2.386, 1.456, 9.159], [6.07, 2.595, 0.917], [1.554, 8.515, 6.779], [4.3, 9.542, 5.447], [1.829, 2.215, 0.84], [6.265, 5.965, 8.17], [5.501, 10.017, 3.171], [9.797, 4.336, 0.226], [10.897, 6.423, 10.345], [5.707, 6.458, 5.016], [9.993, 1.501, 1.852], [10.311, 4.103, 8.572], [10.507, 10.116, 2.406], [0.948, 5.594, 4.807], [11.49, 10.708, 8.211], [9.33, 9.402, 11.069], [3.653, 1.665, 6.713], [4.964, 6.272, 10.851], [2.774, 9.348, 2.368], [6.95, 0.946, 2.926], [7.8, 6.46, 10.506], [1.337, 5.775, 0.748], [3.81, 5.497, 1.774], [4.9, 1.637, 4.575], [3.446, 6.28, 7.034], [2.611, 7.786, 4.664], [8.657, 10.866, 8.526], [1.957, 6.054, 9.866], [6.331, 11.089, 5.3], [9.215, 0.028, 4.235], [0.23, 8.484, 1.019], [1.095, 8.645, 9.652], [2.664, 3.007, 3.482], [5.138, 1.494, 9.818], [7.308, 0.081, 11.083], [1.037, 11.475, 2.072], [2.99, 11.414, 4.45], [6.888, 8.908, 9.428], [1.724, 3.843, 8.357], [4.037, 1.0, 2.071], [0.743, 9.783, 4.218]]}}, "run_times": ["melt and quench on the learned potential PET-MAD-S 1.6 (with VASP's single points, to correct its pressure), 4 runs (98 atoms): 3,573 to 4,198 s each on 4 vCPUs (Intel Xeon).", "r²SCAN+rVV10 relaxation in VASP, 6 runs (97 to 98 atoms): 1,068 to 2,608 s each on 16 vCPUs (AMD EPYC, Intel Xeon).", "r²SCAN response to a field in VASP, 4 runs (97 to 98 atoms): 3,193 to 6,743 s each on 16 vCPUs (AMD EPYC).", "r²SCAN response to a field in VASP (again, by damped steps, as the Born charges had missed their sum rule), 3 runs (97 to 98 atoms): 7,053 to 7,201 s each on 16 vCPUs (AMD EPYC, Intel Xeon).", "r²SCAN+rVV10 force constants in VASP, 4 runs (97 to 98 atoms): 1,333 to 1,748 s each on 16 vCPUs (AMD EPYC).", "r²SCAN+rVV10 elastic constants in VASP, 6 runs (97 to 98 atoms): 2,208 to 4,363 s each on 16 vCPUs (AMD EPYC, Intel Xeon).", "HSE06 levels in VASP, 4 runs (97 to 98 atoms): 290 to 619 s each on 16 vCPUs (AMD EPYC, Intel Xeon).", "r²SCAN optical spectrum in VASP, 4 runs (97 to 98 atoms): 877 to 2,735 s each on 16 vCPUs (AMD EPYC, Intel Xeon).", "melt and quench on the learned potential PET-MAD-S 1.6 (with VASP's single points, to correct its pressure), 2 runs (97 atoms): 2,340 to 2,925 s each on 16 vCPUs (Intel Xeon)."]}